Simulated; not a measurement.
{"material": "Sn(100) on IrO₂(100) (rutile structure)", "family": "metal films on ceramics with which they would react", "design": {"metal": "Sn(100)", "substrate": "IrO2(100)"}, "interface": "Sn(100) on IrO₂(100) (rutile structure)", "metal_structure": "β-tin", "model": "A clean film on a clean face, at 0 K. It is strained to a common cell with at least six of its atoms to a layer, and never to a smaller one or a multiple of that, even where the two lattices match, so it usually meets the face at many different sites. The work of adhesion is the work to part them, or twice the metal's surface energy if that is less. The contact angle follows from it by the Young–Dupré equation.", "method": "r²SCAN+rVV10 with PAW at 450 eV, in the DFT code. The learned potential PET-MAD searched for the face's reconstruction and the film's placing, and DFT relaxed the lowest that it found, with the ceramic's lower half held and the film's outer layers rigid. There is no dipole correction. Each material's crystal and surface energy, and an insulator's band edges, were calculated once beforehand, and aren't among this design's timed runs.", "check_against_measurements": {"summary": "This method failed its check. On 45 pairs that would react, changes in the work of adhesion were 1.3 J/m² from those of liquid drops, mostly read at second hand, where 0.45 was allowed and predicting none gives 0.94. Under half of the large changes had the right sign. The drops' works were divided by 0.78, for temperature. A real drop lies on the products of its reaction, while this film lies on the unreacted crystal. The angle was not scored, and the height and any barrier are unchecked.", "properties": {}}, "known_limit": "The work to part is the strained film's, while the metal's surface energy is the unstrained one. The contact angle, the cap on the work of adhesion and any interface energy therefore mix the two, and may be biased where the strain changes the film's area by over 5%, as it does in this cell. The size of that bias wasn't calculated. There is no Hubbard U, and no spin unless the metal is a magnet, so the oxide's metal ions at the cut face may be poorly described.", "caution": "Some of these results are doubtful; see the notes after them.", "work_of_adhesion_J_per_m2": 1.19, "work_to_part_J_per_m2": 2.22, "work_to_part_before_sides_relax_J_per_m2": 3.14, "work_to_part_by_PET_MAD_J_per_m2": 1.53, "given_back_as_sides_relax_J_per_m2": {"film": 0.35, "ceramic": 0.57}, "contact_angle_degrees": 0, "metal_surface_energy_J_per_m2": 0.59, "ceramic_surface_energy_mean_of_both_faces_J_per_m2": 2.69, "first_layer_above_highest_ceramic_atom_angstrom": 1.56, "first_layer_to_nearest_ceramic_atom": {"Sn–O": {"least_angstrom": 2.1, "mean_angstrom": 2.4, "film_atoms": 10, "film_atoms_near_the_least": 7, "near_means_within_angstrom": 0.35}, "Sn–Ir": {"least_angstrom": 2.58, "mean_angstrom": 3.01, "film_atoms": 10, "film_atoms_near_the_least": 7, "near_means_within_angstrom": 0.35}}, "in_the_top_angstrom_of_a_cell_of_the_bare_face": "1 O and 1 Ir", "area_angstrom2": 84.8, "film_principal_strains": [-0.0185, -0.0666], "angle_as_laid_between_film_shortest_in_plane_bond_and_face_shortest_repeat_degrees": 39.0, "k_mesh": [5, 2, 1], "crystals": ["IrO₂ is indexed in P42/mnm, with a = 4.473 Å, c = 3.159 Å, as DFT relaxed it. It started from the Crystallography Open Database's entry 2101854, which PET-MAD relaxed first."], "structure_relaxed_by_PET_MAD": {"cell_angstrom": [[-4.473, 3.159, 0.0], [-8.946, -12.636, 0.0], [0.0, 0.0, 30.708]], "elements": ["O", "O", "O", "O", "O", "O", "Ir", "Ir", "Ir", "Ir", "Ir", "Ir", "O", "O", "O", "O", "O", "O", "O", "O", "O", "O", "O", "O", "Ir", "Ir", "Ir", "Ir", "Ir", "Ir", "O", "O", "O", "O", "O", "O", "O", "O", "O", "O", "O", "O", "Ir", "Ir", "Ir", "Ir", "Ir", "Ir", "O", "O", "O", "O", "O", "O", "O", "O", "O", "O", "O", "O", "Ir", "Ir", "Ir", "Ir", "Ir", "Ir", "O", "O", "O", "O", "O", "O", "Sn", "Sn", "Sn", "Sn", "Sn", "Sn", "Sn", "Sn", "Sn", "Sn", "Sn", "Sn", "Sn", "Sn", "Sn", "Sn", "Sn", "Sn", "Sn", "Sn", "Sn", "Sn", "Sn", "Sn", "Sn", "Sn", "Sn", "Sn", "Sn", "Sn", "Sn", "Sn", "Sn", "Sn", "Sn", "Sn", "Sn", "Sn", "Sn", "Sn"], "positions_angstrom": [[-11.896, -9.48, 5.5], [-7.423, -6.321, 5.5], [-7.423, -9.48, 5.5], [-7.423, -3.162, 5.5], [-2.95, -0.003, 5.5], [-2.95, -3.162, 5.5], [-11.215, -7.901, 6.424], [-6.742, -4.742, 6.424], [-6.742, -7.901, 6.424], [-6.742, -1.583, 6.424], [-2.269, 1.576, 6.424], [-2.269, -1.583, 6.424], [-10.27, -9.48, 7.242], [-5.797, -6.321, 7.242], [-10.27, -6.321, 7.242], [-5.797, -3.162, 7.242], [-1.324, -0.002, 7.242], [-5.797, -0.002, 7.242], [-8.022, -11.058, 7.863], [-8.022, -4.739, 7.863], [-8.022, -7.899, 7.863], [-3.548, -4.739, 7.863], [-3.548, 1.579, 7.863], [-3.548, -1.58, 7.863], [-8.946, -9.478, 8.658], [-8.946, -3.16, 8.658], [-8.946, -6.319, 8.658], [-4.473, -3.16, 8.658], [-4.473, 3.159, 8.658], [-4.473, -0.0, 8.658], [-9.802, -7.898, 9.526], [-5.329, -4.739, 9.526], [-9.802, -4.739, 9.526], [-5.329, -1.58, 9.526], [-9.802, -11.057, 9.526], [-5.329, 1.58, 9.526], [-12.061, -9.48, 10.072], [-7.578, -6.314, 10.058], [-7.584, -9.485, 10.065], [-7.584, -3.15, 10.073], [-3.123, -0.007, 10.093], [-3.127, -3.153, 10.1], [-11.18, -7.9, 10.937], [-6.683, -4.732, 10.91], [-6.693, -7.9, 10.908], [-6.699, -1.573, 10.946], [-2.233, 1.579, 10.936], [-2.239, -1.578, 10.979], [-10.349, -9.478, 11.829], [-5.815, -6.328, 11.712], [-10.316, -6.322, 11.788], [-5.776, -3.154, 11.717], [-1.362, 0.02, 11.79], [-5.812, -0.003, 11.764], [-8.014, -11.05, 12.378], [-7.964, -4.716, 12.338], [-7.991, -7.875, 12.32], [-3.524, -4.741, 12.41], [-3.611, 1.572, 12.353], [-3.53, -1.601, 12.498], [-8.85, -9.424, 13.201], [-4.367, -6.341, 13.21], [-8.734, -6.293, 13.215], [-4.458, -3.196, 13.278], [0.075, 0.021, 13.28], [-4.467, -0.013, 13.302], [-9.684, -7.799, 14.215], [-5.406, -4.86, 14.023], [-9.734, -4.801, 14.113], [-5.471, -1.638, 14.078], [-9.74, -10.976, 14.201], [-5.447, 1.63, 14.054], [-8.007, -0.315, 15.765], [-9.759, -4.607, 16.7], [-11.26, -6.354, 14.738], [-12.916, -8.557, 15.99], [-15.077, -10.67, 16.054], [-7.367, -3.057, 15.344], [-6.957, -5.892, 15.071], [-9.237, -7.933, 16.619], [-11.756, -11.112, 14.766], [-13.806, -13.478, 15.965], [-5.066, -0.914, 19.332], [-6.908, -3.468, 19.296], [-8.668, -6.126, 19.326], [-10.651, -8.725, 19.286], [-12.268, -11.181, 18.089], [-8.146, -0.468, 18.79], [-9.908, -2.952, 19.328], [-11.685, -5.605, 19.196], [-13.56, -8.123, 19.322], [-15.22, -10.596, 19.259], [-8.377, -0.878, 22.275], [-10.167, -3.405, 22.275], [-11.956, -5.932, 22.275], [-13.745, -8.46, 22.275], [-15.534, -10.987, 22.275], [-6.588, -3.089, 22.275], [-8.377, -5.616, 22.275], [-10.167, -8.144, 22.275], [-11.956, -10.671, 22.275], [-13.745, -13.198, 22.275], [-5.246, -1.194, 25.208], [-7.035, -3.721, 25.208], [-8.825, -6.248, 25.208], [-10.614, -8.776, 25.208], [-12.403, -11.303, 25.208], [-7.93, -0.246, 25.208], [-9.719, -2.773, 25.208], [-11.509, -5.301, 25.208], [-13.298, -7.828, 25.208], [-15.087, -10.355, 25.208]]}, "structure_relaxed_by_DFT": {"cell_angstrom": [[-4.473, 3.159, 0.0], [-8.946, -12.636, 0.0], [0.0, 0.0, 30.708]], "elements": ["O", "O", "O", "O", "O", "O", "Ir", "Ir", "Ir", "Ir", "Ir", "Ir", "O", "O", "O", "O", "O", "O", "O", "O", "O", "O", "O", "O", "Ir", "Ir", "Ir", "Ir", "Ir", "Ir", "O", "O", "O", "O", "O", "O", "O", "O", "O", "O", "O", "O", "Ir", "Ir", "Ir", "Ir", "Ir", "Ir", "O", "O", "O", "O", "O", "O", "O", "O", "O", "O", "O", "O", "Ir", "Ir", "Ir", "Ir", "Ir", "Ir", "O", "O", "O", "O", "O", "O", "Sn", "Sn", "Sn", "Sn", "Sn", "Sn", "Sn", "Sn", "Sn", "Sn", "Sn", "Sn", "Sn", "Sn", "Sn", "Sn", "Sn", "Sn", "Sn", "Sn", "Sn", "Sn", "Sn", "Sn", "Sn", "Sn", "Sn", "Sn", "Sn", "Sn", "Sn", "Sn", "Sn", "Sn", "Sn", "Sn", "Sn", "Sn", "Sn", "Sn"], "positions_angstrom": [[-11.896, -9.48, 5.5], [-7.423, -6.321, 5.5], [-7.423, -9.48, 5.5], [-7.423, -3.162, 5.5], [-2.95, -0.003, 5.5], [-2.95, -3.162, 5.5], [-11.215, -7.901, 6.424], [-6.742, -4.742, 6.424], [-6.742, -7.901, 6.424], [-6.742, -1.583, 6.424], [-2.269, 1.576, 6.424], [-2.269, -1.583, 6.424], [-10.27, -9.48, 7.242], [-5.797, -6.321, 7.242], [-10.27, -6.321, 7.242], [-5.797, -3.162, 7.242], [-1.324, -0.002, 7.242], [-5.797, -0.002, 7.242], [-8.022, -11.058, 7.863], [-8.022, -4.739, 7.863], [-8.022, -7.899, 7.863], [-3.548, -4.739, 7.863], [-3.548, 1.579, 7.863], [-3.548, -1.58, 7.863], [-8.946, -9.478, 8.658], [-8.946, -3.16, 8.658], [-8.946, -6.319, 8.658], [-4.473, -3.16, 8.658], [-4.473, 3.159, 8.658], [-4.473, -0.0, 8.658], [-9.802, -7.898, 9.526], [-5.329, -4.739, 9.526], [-9.802, -4.739, 9.526], [-5.329, -1.58, 9.526], [-9.802, -11.057, 9.526], [-5.329, 1.58, 9.526], [-12.045, -9.48, 10.051], [-7.557, -6.315, 10.058], [-7.57, -9.478, 10.058], [-7.573, -3.158, 10.072], [-3.102, -0.01, 10.077], [-3.112, -3.156, 10.094], [-11.18, -7.9, 10.91], [-6.674, -4.736, 10.9], [-6.68, -7.906, 10.895], [-6.7, -1.58, 10.931], [-2.23, 1.583, 10.901], [-2.23, -1.582, 10.956], [-10.358, -9.474, 11.784], [-5.779, -6.327, 11.703], [-10.326, -6.334, 11.77], [-5.78, -3.158, 11.697], [-1.355, 0.024, 11.761], [-5.801, -0.014, 11.731], [-8.008, -11.062, 12.334], [-7.956, -4.722, 12.306], [-7.981, -7.89, 12.284], [-3.496, -4.74, 12.394], [-3.585, 1.579, 12.3], [-3.503, -1.601, 12.45], [-8.85, -9.441, 13.152], [-4.373, -6.342, 13.163], [-8.752, -6.308, 13.163], [-4.449, -3.185, 13.219], [0.056, 0.002, 13.209], [-4.45, -0.016, 13.218], [-9.766, -7.835, 14.102], [-5.436, -4.842, 13.921], [-9.819, -4.797, 13.972], [-5.475, -1.609, 13.966], [-9.788, -10.984, 14.104], [-5.502, 1.602, 13.929], [-8.086, -0.351, 15.725], [-9.95, -4.525, 16.745], [-11.267, -6.266, 14.706], [-12.987, -8.474, 15.915], [-15.164, -10.679, 15.888], [-7.542, -3.17, 15.618], [-6.959, -5.852, 14.962], [-9.4, -8.126, 16.382], [-11.78, -11.131, 14.777], [-13.998, -13.549, 15.923], [-5.294, -0.957, 19.126], [-7.119, -3.417, 18.638], [-8.782, -6.191, 19.051], [-10.85, -8.695, 19.043], [-12.467, -11.214, 17.934], [-8.259, -0.34, 18.731], [-10.032, -2.747, 19.161], [-11.762, -5.592, 19.02], [-13.714, -8.018, 19.02], [-15.336, -10.51, 19.062], [-8.541, -0.841, 22.018], [-10.33, -3.368, 22.018], [-12.119, -5.895, 22.018], [-13.909, -8.423, 22.018], [-15.698, -10.95, 22.018], [-6.752, -3.052, 22.018], [-8.541, -5.58, 22.018], [-10.33, -8.107, 22.018], [-12.119, -10.634, 22.018], [-13.909, -13.161, 22.018], [-5.41, -1.157, 24.952], [-7.199, -3.684, 24.952], [-8.988, -6.211, 24.952], [-10.777, -8.739, 24.952], [-12.567, -11.266, 24.952], [-8.094, -0.209, 24.952], [-9.883, -2.736, 24.952], [-11.672, -5.264, 24.952], [-13.461, -7.791, 24.952], [-15.251, -10.318, 24.952]]}, "work_of_adhesion_is_capped": "The calculated work to part is larger than the metal's own work of cohesion, so the work of adhesion is the latter. The work to part is the interface's, and a margin of under about 0.1 J/m² doesn't settle which would break first.", "notes_on_the_results": {"warnings": ["The first layer's atoms have moved sideways against one another by 0.7 Å in rms, so that layer has turned or rearranged under the rest of the film, and the results are for that structure. In PET-MAD this placing takes 1.53 J/m² to part, against a median of 1.48 for all 16.", "The first layer has been pulled out of shape. For 2 of its 10 Sn, the nearest atom of the film's other layers is 4.39 to 4.41 Å away, against 3.03 Å as it was laid. Parting the film just behind that layer wasn't calculated.", "In every placing that PET-MAD tried, some atom left its layer, so this interface is not abrupt.", "By PET-MAD's energies of known phases, these two would react, by 0.68 eV an atom. This is their contact before any new phase has grown."]}, "run_times": ["search of a film's placings with PET-MAD (112 atoms): 130 s on 16 vCPUs (AMD EPYC).", "r²SCAN+rVV10 relaxation of a slab, 6 runs (40 to 112 atoms): 48 to 1,363 s each on 16 vCPUs (AMD EPYC, Intel Xeon)."]}